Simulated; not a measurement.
{"formula": "Ca3Ir2Ge2", "space_group": "Pbcm", "property": "electric field gradients and quadrupole couplings", "method": {"name": "r²SCAN", "program": "dft", "known_error": "These runs use's own PAW data, which differ from the ground state's."}, "notes": ["The gradients are for atoms at rest. Vzz is the tensor's principal value of largest size. A coupling is the size of eQVzz/h, for the isotope's tabulated quadrupole moment Q (Stone, IAEA, INDC(NDS)-0833, 2021). A site's number counts its element's sites in the structure's order.", "Spin–orbit coupling is left out, which can move the gradients at and beside Ir. In our tests it moved some heavy elements' by next to nothing, and Bi's in Bi₂Se₃ by over half."], "caution": "Some of these results are doubtful; see the notes after them.", "values": {"sites": {"Ca1": {"Vzz_1e21_V_per_m2": 2.74, "asymmetry": 0.58, "isotope": "43Ca", "quadrupole_coupling_size_MHz": 2.71, "highest_NQR_line_MHz": 0.559}, "Ca2": {"Vzz_1e21_V_per_m2": -3.88, "asymmetry": 0.84, "isotope": "43Ca", "quadrupole_coupling_size_MHz": 3.83, "highest_NQR_line_MHz": 0.759}, "Ir": {"Vzz_1e21_V_per_m2": 32.7, "asymmetry": 0.92, "Vzz_axis": "at 85° to its shortest bond (to Ge)", "isotope": "191Ir", "quadrupole_coupling_size_MHz": 644, "highest_NQR_line_MHz": 365}, "Ge1": {"Vzz_1e21_V_per_m2": -7.69, "asymmetry": 0.47, "isotope": "73Ge", "quadrupole_coupling_size_MHz": 36.5, "highest_NQR_line_MHz": 5.97}, "Ge2": {"Vzz_1e21_V_per_m2": 11.9, "asymmetry": 0.14, "isotope": "73Ge", "quadrupole_coupling_size_MHz": 56.5, "highest_NQR_line_MHz": 9.4}}}, "structure": {"cell": {"a": 5.739, "b": 7.787, "c": 13.497}, "sites": [["Ca", "4d", 0.1295, 0.2331, 0.25], ["Ca", "8e", 0.3616, 0.6093, 0.5988], ["Ir", "8e", 0.1395, 0.5259, 0.0914], ["Ge", "4c", 0.0982, 0.25, 0], ["Ge", "4d", 0.349, 0.5806, 0.25]], "relaxed_in": "r²SCAN", "starting_structure": "a calculated one from the Alexandria database"}, "ground_state": {"method": "r²SCAN", "program": "dft", "energy_above_hull_meV_per_atom": 0, "magnetic_order": "none"}, "notes_on_the_results": {"notes": ["By Löwdin's projections in the DFT code, Ir's d orbitals hold 8.24 electrons, and dxy + dx²−y² − (dxz + dyz)/2 − dz² is −0.31, with z along the axis of Vzz. These counts move charge from anions to cations, so they compare only between sites with like neighbours, and to about 0.03 electron. A positive imbalance makes Vzz more positive, but uneven p orbitals, which aren't counted, often outweigh it.", "The gradient at Ir is less sure than the known error says.", "At Ca1, Ca2, Ge1 and Ge2, a coarser mesh of k-points may change the gradient by up to a quarter, or by 0.04 × 10²¹ V/m² where it is small.", "Where the asymmetry is near 1, Vzz's sign and axis say little."]}, "run_times": {"this_property": ["r²SCAN single point with electric field gradients (28 atoms, 168 k-points): 1.9 min on 4 vCPUs (Intel Xeon).", "r²SCAN single point with electric field gradients on a coarser k-mesh as a check (28 atoms, 108 k-points): 3.4 min on 4 vCPUs (Intel Xeon).", "r²SCAN single point (28 atoms, 150 k-points): 81 s on 16 vCPUs (Intel Xeon).", "Together these used 43 vCPU-minutes."]}}